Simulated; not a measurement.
{"material": "amorphous SiO₂/largely crystalline HfO₂ with an oxide layer of 50% Gd and 50% Tm", "family": "dipole layers between amorphous silica and largely crystalline hafnia", "design": {"dopant": "Tm", "codopant": "Gd", "share": 50}, "added_cations_1e14_per_cm2": {"Gd": 3.63, "Tm": 3.63}, "method": "Learned potentials made this structure. NEP89 quenched the two films, and PET-MAD relaxed them, and then, with every mass set to 25 u, melted the middle of the stack at 5000 K, held it at 3200 K for 4.5 ps, cooled it to 1400 K in 9 ps and then to 100 K, and relaxed it. r²SCAN in VASP at 420 eV (PAW, Γ point, dipole correction) then relaxed it for up to 12 steps, towards 0.12 eV/Å. Atoms tagged 0 stayed where the potentials put them, and those tagged 2 moved as one body. A threshold shift is the vacuum step of a blank, which is the same stack with a layer of HfO₂, less this stack's. The learned potential is poor for open 4f shells, so it melted Y in place of Gd, and only the DFT relaxation tells the two apart. There Gd is trivalent, with its 4f electrons held in the core, so their levels are left out of the gap. The learned potential is poor for open 4f shells, so it melted Lu in place of Tm, and only the DFT relaxation tells the two apart. There Tm is trivalent, with its 4f electrons held in the core, so their levels are left out of the gap. Our DFT code has no PAW file of Eu, Gd or Yb with 4f in the core, so VASP calculated these cells. The undoped ones are our DFT code's.", "check_against_measurements": "This method missed its check: for six elements, differences between mean shifts were 0.32 V off, where 0.25 was allowed and predicting no change gives 0.44. That supports a large change's direction, and not its size. The other quantities are unchecked. Measured with Gd alone, in other stacks: about −0.35 V from a cap of unknown dose, though +0.11 V without the gate's silicon overlayer (Caraveo-Frescas et al., Applied Physics Letters, 2012). No measured shift was compared for Tm.", "limits": "There is no silicon channel, gate metal or fixed charge, and the layer was put at the interface by hand. The potentials have no explicit long-range electrostatics. PET-MAD's energies favour large dipoles more than r²SCAN's do, so it probably exaggerates differences between layers. The slab's free faces can set its gap. The melt's height is fixed by an assumed volume for each oxide, which the added thickness mostly repeats.", "note": "This is one small glass. Its step scatters from glass to glass by 0.6 to 1.2 V, depending on the layer, so only the mean of many is a prediction. A state's shares are of its weight inside VASP's PAW spheres, and another division would give other shares.", "caution": "Some of these results are doubtful; see the notes after them.", "zero_of_the_shifts": "The blank only adds HfO₂ to HfO₂, which should shift nothing, yet its vacuum step lies 0.26 ± 0.05 V from that of the stack with no layer, for an unknown cause. So the zero of these shifts is unsure by about that much, and those from the blank were mostly more negative than the measured ones.", "threshold_shift_of_all_cells_V": {"mean": -0.281, "standard_error": 0.082, "cells": 128, "mean_from_the_stack_with_no_layer": -0.016}, "r2SCAN": {"vacuum_step_hafnia_less_silica_eV": -0.923, "slab_gap_eV": 3.891, "highest_filled_state_shares": {"Si": 0.0, "O": 0.91, "Hf": 0.05, "Tm": 0.03, "Gd": 0.01}, "lowest_empty_state_shares": {"Si": 0.0, "O": 0.2, "Hf": 0.75, "Tm": 0.0, "Gd": 0.05}, "threshold_shift_V": -0.481, "largest_force_left_eV_per_angstrom": 0.289, "dopants": {"Gd": {"effective_coordination_number": 5.17, "oxygen_bond_angstrom": 2.275, "share_of_its_oxygens_on_Si": 0.57, "share_of_its_oxygens_on_Hf": 0.48}, "Tm": {"effective_coordination_number": 5.32, "oxygen_bond_angstrom": 2.231, "share_of_its_oxygens_on_Si": 0.62, "share_of_its_oxygens_on_Hf": 0.43}}, "Si_O_Si_bridges": 38, "oxygens_on_one_Si": 20, "O_O_bonds": 0}, "structure_from_the_learned_potentials": {"cell_angstrom": [10.5, 10.5, 29.0], "elements": "Si O Si O O Si Si O Si O O O O Si O Si O O O O Si O Si O O Si Si Si O O O O Si O O Si O O O Si O O O Si O Si O O O O O O O Si Si O O O O O O O Si Si Si O Si O O Si O O O Hf O O O Hf Hf O Hf O O O O O O O O O O Hf O O O Hf O O O Hf O O O O O Hf O O O Hf O Hf O Hf Hf O Hf O O O O O Hf Hf O Hf Hf O O O Hf O Hf Hf O O Hf O O O Hf O Hf Hf O O O Tm O Gd Gd Tm O O O Gd O Tm Gd Tm O O O O", "tags": "00001100011011111111101000011110101011010100110101001100111000000000110012211121221212212221111111212211222122122122121112221111221221122122211111111111111111111111", "positions_angstrom": [[4.75, 7.036, 8.549], [2.42, 5.132, 5.803], [0.911, 1.338, 6.068], [9.968, 1.146, 5.299], [4.902, 9.523, 14.063], [7.195, 5.499, 9.225], [4.015, 5.354, 6.181], [6.361, 6.863, 8.759], [9.177, 10.267, 5.732], [10.048, 7.706, 9.435], [5.504, 0.701, 12.139], [8.077, 5.046, 7.902], [0.92, 2.578, 12.059], [4.298, 10.329, 12.784], [6.137, 4.354, 9.778], [9.157, 8.831, 16.398], [1.875, 7.562, 11.686], [8.169, 5.903, 10.486], [7.94, 10.198, 11.867], [2.008, 8.864, 9.472], [2.049, 4.808, 9.227], [4.184, 5.686, 7.79], [2.947, 8.3, 10.697], [8.884, 2.545, 8.014], [4.571, 6.675, 5.393], [6.017, 2.934, 6.156], [1.333, 4.062, 6.397], [1.994, 3.139, 16.69], [9.738, 7.398, 12.227], [4.833, 3.391, 11.846], [8.61, 9.314, 17.91], [9.097, 10.41, 7.372], [0.861, 4.185, 11.923], [2.568, 8.235, 5.412], [3.132, 0.834, 13.277], [8.727, 3.839, 7.041], [10.132, 1.428, 14.336], [3.748, 9.381, 11.575], [7.56, 3.459, 5.951], [8.876, 6.009, 11.965], [10.188, 4.301, 6.404], [4.756, 1.865, 9.642], [1.618, 2.688, 5.562], [0.97, 7.788, 8.765], [1.807, 6.364, 8.808], [6.915, 0.85, 11.401], [4.386, 8.223, 7.489], [7.628, 2.239, 11.929], [6.209, 0.022, 7.408], [9.725, 0.679, 9.795], [0.701, 8.116, 7.23], [10.209, 9.089, 5.212], [0.926, 4.556, 10.346], [0.691, 8.23, 12.609], [6.171, 10.5, 5.778], [0.667, 1.459, 7.668], [6.898, 0.683, 9.729], [3.453, 4.284, 9.859], [4.093, 7.349, 9.999], [5.818, 1.536, 5.317], [7.659, 10.104, 5.202], [1.819, 3.884, 7.918], [4.148, 8.184, 5.866], [5.887, 1.155, 8.518], [1.2, 8.951, 5.926], [4.926, 4.071, 5.764], [9.696, 1.158, 8.258], [5.078, 9.391, 5.277], [9.838, 4.744, 12.299], [4.786, 3.434, 10.212], [1.77, 10.483, 5.938], [5.759, 2.565, 7.727], [8.282, 5.995, 18.824], [4.249, 2.408, 23.374], [0.249, 9.412, 21.785], [4.942, 6.021, 18.2], [6.759, 3.936, 20.13], [5.253, 9.419, 19.696], [6.915, 7.658, 22.271], [2.42, 2.284, 15.381], [4.252, 5.907, 23.372], [3.106, 0.659, 23.795], [6.692, 0.513, 19.963], [5.548, 7.657, 23.743], [3.862, 3.694, 19.814], [0.251, 5.91, 21.785], [5.5, 9.411, 21.787], [6.358, 2.446, 18.079], [0.296, 4.158, 23.74], [8.025, 2.408, 21.982], [8.028, 5.909, 21.98], [0.399, 2.42, 19.624], [4.892, 4.27, 14.51], [9.529, 3.852, 19.256], [3.153, 4.192, 17.126], [10.171, 5.863, 19.669], [6.835, 0.388, 16.278], [1.337, 0.57, 20.132], [8.356, 4.159, 23.793], [6.628, 7.002, 18.205], [5.497, 2.41, 21.786], [3.107, 7.659, 23.794], [7.918, 8.665, 15.314], [0.909, 9.079, 18.426], [0.246, 2.407, 21.782], [9.501, 2.407, 23.37], [3.105, 4.159, 23.798], [8.692, 2.386, 17.206], [5.547, 4.157, 23.743], [9.504, 9.408, 23.373], [3.438, 8.744, 19.316], [9.5, 5.907, 23.37], [0.299, 0.66, 23.742], [7.641, 0.806, 18.041], [1.664, 4.159, 22.269], [2.777, 9.409, 21.983], [9.556, 2.877, 15.519], [5.5, 5.908, 21.786], [9.635, 7.242, 16.365], [6.49, 7.797, 20.059], [10.408, 9.73, 16.035], [8.358, 0.66, 23.797], [4.251, 9.409, 23.372], [6.914, 0.659, 22.272], [1.108, 6.36, 18.435], [10.07, 9.553, 19.702], [4.574, 5.525, 16.154], [1.311, 4.24, 20.177], [2.774, 2.409, 21.984], [2.778, 5.908, 21.983], [2.523, 10.337, 18.469], [5.547, 0.66, 23.744], [1.664, 0.658, 22.268], [7.721, 4.0, 18.381], [0.22, 9.691, 11.986], [8.026, 9.409, 21.989], [1.666, 7.658, 22.269], [2.01, 4.696, 12.906], [8.357, 7.656, 23.797], [0.298, 7.66, 23.741], [6.913, 4.158, 22.269], [1.62, 2.084, 17.945], [5.995, 9.223, 15.695], [5.244, 2.448, 19.745], [9.359, 0.995, 19.339], [7.02, 5.163, 16.864], [7.636, 5.965, 13.028], [9.22, 9.216, 10.496], [5.846, 8.931, 17.782], [9.778, 1.281, 12.167], [1.551, 0.146, 14.836], [3.257, 3.124, 13.462], [1.162, 8.418, 14.119], [4.211, 0.727, 19.2], [5.988, 7.109, 15.857], [3.034, 5.441, 19.121], [9.701, 7.714, 20.189], [7.969, 6.264, 15.246], [6.623, 3.928, 13.096], [1.378, 7.79, 16.586], [2.643, 9.812, 16.552], [3.1, 6.704, 16.033], [0.576, 3.87, 16.29], [8.25, 4.044, 14.693]]}, "structure_after_r2SCAN": {"cell_angstrom": [10.5, 10.5, 29.0], "elements": "Si O Si O O Si Si O Si O O O O Si O Si O O O O Si O Si O O Si Si Si O O O O Si O O Si O O O Si O O O Si O Si O O O O O O O Si Si O O O O O O O Si Si Si O Si O O Si O O O Hf O O O Hf Hf O Hf O O O O O O O O O O Hf O O O Hf O O O Hf O O O O O Hf O O O Hf O Hf O Hf Hf O Hf O O O O O Hf Hf O Hf Hf O O O Hf O Hf Hf O O Hf O O O Hf O Hf Hf O O O Tm O Gd Gd Tm O O O Gd O Tm Gd Tm O O O O", "tags": "00001100011011111111101000011110101011010100110101001100111000000000110012211121221212212221111111212211222122122122121112221111221221122122211111111111111111111111", "positions_angstrom": [[4.75, 7.036, 8.549], [2.42, 5.132, 5.803], [0.911, 1.338, 6.068], [9.968, 1.146, 5.299], [4.715, 9.33, 13.923], [7.162, 5.473, 9.209], [4.015, 5.354, 6.181], [6.361, 6.863, 8.759], [9.177, 10.267, 5.732], [10.063, 7.7, 9.46], [5.468, 0.68, 12.195], [8.077, 5.046, 7.902], [1.02, 2.584, 11.986], [4.216, 10.269, 12.704], [6.095, 4.332, 9.757], [8.944, 8.606, 16.137], [1.861, 7.562, 11.629], [8.126, 5.867, 10.465], [7.896, 10.173, 11.89], [2.015, 8.873, 9.417], [2.029, 4.824, 9.211], [4.184, 5.686, 7.79], [2.931, 8.289, 10.641], [8.884, 2.545, 8.014], [4.571, 6.675, 5.393], [6.017, 2.934, 6.156], [1.333, 4.062, 6.397], [1.732, 2.912, 16.593], [9.705, 7.255, 12.175], [4.705, 3.305, 11.781], [8.302, 8.949, 17.66], [9.097, 10.41, 7.372], [0.83, 4.196, 11.88], [2.568, 8.235, 5.412], [3.006, 0.724, 13.157], [8.727, 3.839, 7.041], [10.005, 1.351, 14.185], [3.765, 9.413, 11.402], [7.56, 3.459, 5.951], [8.811, 5.895, 11.945], [10.188, 4.301, 6.404], [4.727, 1.832, 9.598], [1.618, 2.688, 5.562], [0.97, 7.788, 8.765], [1.807, 6.371, 8.777], [6.856, 0.799, 11.408], [4.386, 8.223, 7.489], [7.566, 2.215, 11.832], [6.209, 0.022, 7.408], [9.697, 0.653, 9.78], [0.701, 8.116, 7.23], [10.209, 9.089, 5.212], [0.877, 4.592, 10.307], [0.613, 8.116, 12.547], [6.171, 10.5, 5.778], [0.667, 1.459, 7.668], [6.847, 0.605, 9.74], [3.425, 4.289, 9.823], [4.072, 7.305, 9.988], [5.818, 1.536, 5.317], [7.659, 10.104, 5.202], [1.819, 3.884, 7.918], [4.148, 8.184, 5.866], [5.887, 1.155, 8.518], [1.2, 8.951, 5.926], [4.926, 4.071, 5.764], [9.696, 1.158, 8.258], [5.078, 9.391, 5.277], [9.755, 4.597, 12.222], [4.729, 3.403, 10.164], [1.77, 10.483, 5.938], [5.759, 2.565, 7.727], [8.018, 5.675, 18.306], [3.728, 2.048, 23.112], [-0.272, 9.052, 21.523], [4.678, 5.775, 18.105], [6.293, 3.619, 19.868], [4.848, 9.125, 19.461], [6.394, 7.298, 22.009], [2.154, 2.131, 15.239], [3.731, 5.546, 23.11], [2.585, 0.298, 23.533], [6.254, 0.206, 19.78], [5.027, 7.296, 23.481], [3.417, 3.339, 19.61], [-0.27, 5.55, 21.523], [4.978, 9.05, 21.525], [5.953, 2.049, 17.848], [-0.225, 3.798, 23.478], [7.504, 2.048, 21.72], [7.506, 5.548, 21.718], [-0.065, 2.092, 19.388], [4.702, 4.032, 14.423], [9.05, 3.52, 19.106], [2.905, 3.958, 17.002], [9.836, 5.489, 19.353], [6.688, 0.124, 15.968], [0.87, 0.232, 19.895], [7.834, 3.798, 23.531], [6.331, 6.772, 18.021], [4.976, 2.049, 21.524], [2.586, 7.299, 23.532], [7.709, 8.352, 15.068], [0.549, 8.76, 18.166], [-0.275, 2.047, 21.52], [8.98, 2.047, 23.108], [2.584, 3.799, 23.536], [8.317, 2.08, 17.06], [5.026, 3.797, 23.48], [8.983, 9.047, 23.111], [3.064, 8.407, 19.044], [8.979, 5.547, 23.108], [-0.222, 0.299, 23.48], [7.244, 0.45, 17.841], [1.143, 3.798, 22.007], [2.256, 9.049, 21.721], [9.336, 2.616, 15.484], [4.979, 5.548, 21.524], [9.536, 7.052, 16.082], [6.117, 7.506, 19.85], [10.058, 9.681, 15.811], [7.837, 0.3, 23.535], [3.73, 9.048, 23.11], [6.393, 0.298, 22.01], [0.858, 6.035, 18.261], [9.676, 9.182, 19.415], [4.372, 5.179, 16.085], [0.861, 3.878, 19.932], [2.254, 2.049, 21.722], [2.257, 5.547, 21.721], [2.117, 10.046, 18.291], [5.026, 0.3, 23.482], [1.143, 0.297, 22.006], [7.267, 3.643, 18.135], [0.138, 9.607, 11.992], [7.505, 9.048, 21.727], [1.145, 7.298, 22.007], [1.927, 4.748, 12.883], [7.836, 7.295, 23.535], [-0.223, 7.299, 23.479], [6.392, 3.798, 22.007], [1.297, 1.78, 17.769], [5.813, 8.961, 15.515], [4.805, 2.112, 19.5], [8.93, 0.616, 19.096], [6.491, 4.705, 16.603], [7.572, 5.838, 13.007], [9.094, 9.176, 10.461], [5.622, 8.816, 17.612], [9.748, 1.34, 12.044], [1.34, -0.03, 14.665], [3.044, 2.983, 13.348], [1.05, 8.194, 14.078], [3.781, 0.397, 19.041], [5.838, 6.892, 15.872], [2.789, 5.248, 19.109], [9.355, 7.326, 19.874], [7.799, 5.99, 15.23], [6.462, 3.806, 13.058], [1.251, 7.504, 16.358], [2.349, 9.574, 16.394], [3.004, 6.484, 15.881], [0.286, 3.654, 16.293], [8.153, 3.849, 14.623]]}, "notes_on_the_results": {"known_limit": "Where our DFT code holds a lanthanide's 4f shell in the core, it uses pslibrary's PAW files with an added f projector. That projector was set by agreement with VASP, so a repeat in VASP isn't wholly independent. "}, "run_times": ["melt and quench of 2 cells with the learned potential PET-MAD, 64 runs (164 atoms): 3,252 to 5,712 s each on 4 vCPUs (AMD EPYC, Intel Xeon).", "r²SCAN relaxation in VASP, 128 runs (164 atoms): 1,380 to 11,804 s each on 16 vCPUs (AMD EPYC, Intel Xeon).", "HSE06 single point in VASP, 4 runs (164 atoms): 1,364 to 2,276 s each on 16 vCPUs (AMD EPYC)."]}